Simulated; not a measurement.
{"formula": "NaBa2Cu3O6", "space_group": "Fmmm", "property": "relaxed structure and formation energy", "method": {"name": "r²SCAN", "program": "dft", "known_error": "On oxides and halides in our tests, it missed measured formation enthalpies by 0.07 eV per atom and volumes by 1% on average. Its competing phases and elements may have used any of our builds. Put on one zero, their energies agreed within 0.13 meV per atom in nine of ten, but about one magnetic run in fifty ended in another state."}, "notes": ["A learned potential took the relaxation's first steps, and DFT finished it. No distortion of lower symmetry was looked for, except any that an order of spins or orbitals brings, so the crystal may be unstable against one.", "The hull is built from a list of measured and predicted phases of these elements, in the same method. Most of those were relaxed by a learned potential and then loosely by DFT, which in a few left the potential's cell as it was.", "In our tests the cohesive energies of 22 transition metals missed by 0.4 eV per atom on average, and a compound carries its elements' errors in proportion.", "A label such as Ba1 counts that element's sites, in the structure's order.", "The formation energy is relative to bcc Na, bcc Ba, fcc Cu and O₂ molecules.", "Our list of phases has no other structure of this formula, so none was compared.", "Its gap is called direct or indirect in the zone of the magnetic cell, which is twice as large as the crystal's primitive cell and folds its bands.", "r²SCAN can choose the wrong magnetic order, or give one to a crystal that really has none."], "caution": "Some of these results are doubtful; see the notes after them.", "structure": {"cell": {"a": 8.404, "b": 11.4, "c": 14.388}, "sites": [["Na", "8i", 0, 0, 0.1696], ["Ba", "8f", 0.25, 0.25, 0.25], ["Ba", "8h", 0, 0.2684, 0], ["Cu", "8g", 0.1906, 0, 0], ["Cu", "16n", 0.1514, 0, 0.3513], ["O", "16m", 0, 0.1166, 0.311], ["O", "32p", 0.2016, 0.1111, 0.0921]], "relaxed_in": "r²SCAN", "before_relaxation": {"source": "a measured one from the Crystallography Open Database", "space_group": "Fmmm", "cell": {"a": 8.423, "b": 11.442, "c": 14.406}, "sites": [["Na", "8i", 0, 0, 0.1696], ["Ba", "8f", 0.25, 0.25, 0.25], ["Ba", "8h", 0, 0.2675, 0], ["Cu", "8g", 0.19, 0, 0], ["Cu", "16n", 0.1512, 0, 0.3514], ["O", "16m", 0, 0.117, 0.311], ["O", "32p", 0.202, 0.111, 0.092]]}}, "values": {"formation_energy_eV_per_atom": -1.662, "energy_above_hull_meV_per_atom": 0, "cohesive_energy_eV_per_atom": 4.49, "band_gap_eV": 0.48, "gap_is_direct": true, "least_direct_gap_eV": 0.48, "density_g_per_cm3": 5.63, "volume_Å3_per_atom": 14.36, "magnetic_order": "antiferromagnetic", "kind_of_order_is_decided_in_this_method": true, "net_moment_μB_per_formula_unit": 0.0, "dimensions_of_bonding": 3, "is_polar": false, "nearest_neighbours_Å": {"Cu–O": 1.84, "Na–O": 2.39, "Ba–O": 2.74}, "neighbours": {"Na": "6 O (4 at 2.39 and 2 at 2.43 Å) [distorted NaO₆ trigonal prism]", "Ba1": "8 O (4 at 2.74 and 4 at 2.80 Å)", "Ba2": "10 O (4 at 2.80, 2 at 3.02 and 4 at 3.15 Å)", "Cu1": "4 O at 1.84 Å and 2 Cu at 2.52 Å [CuO₄ square]", "Cu2": "4 O (2 at 1.93 and 2 at 1.95 Å) and 2 Cu at 2.52 and 2.54 Å [CuO₄ square, angles 81 to 96°]", "O1": "2 Cu at 1.93 Å (83° apart), 1 Na at 2.43 Å and 3 Ba (2 at 2.74 and 1 at 3.02 Å)", "O2": "2 Cu at 1.84 and 1.95 Å (83° apart), 1 Na at 2.39 Å and 3 Ba (2 at 2.80 and 1 at 3.15 Å)"}, "shortest_distances_of_other_pairs_Å": {"Na–Cu": 2.91, "Ba–Cu": 3.31, "Na–Ba": 3.72}, "lowest_mixture_of_other_formulas": [{"formula": "BaCuO2", "space_group": "Cmcm", "share_of_atoms": 0.667, "formation_energy_eV_per_atom": -1.864, "structure_is_from": "the Materials Project"}, {"formula": "NaCuO2", "space_group": "C2/m", "share_of_atoms": 0.333, "formation_energy_eV_per_atom": -1.158, "structure_is_from": "the Materials Project"}], "energy_above_that_mixture_meV_per_atom": -33}, "measured": ["Measured at an unlisted temperature: a = 8.423 Å, b = 11.442 Å and c = 14.406 Å (Tams and Müller-Buschbaum, Zeitschrift für anorganische und allgemeine Chemie, 1992; COD 2002590). The relaxed volume is 0.7% smaller. In the measured cell, the relaxed fractional coordinates put every atom within 0.01 Å of its measured place.", "Measured: volume 14.46 Å³/atom (diffraction)."], "notes_on_the_results": {"notes": ["Through its 6 O, Na shares edges with 6 Ba and 6 Cu, and corners with 6 Ba. Through its 8 O, Ba1 shares faces with 4 Ba, edges with 4 Na, 2 Ba and 4 Cu, and corners with 8 Cu. Through its 10 O, Ba2 shares faces with 6 Ba, edges with 2 Na and 8 Cu, and corners with 6 Na and 4 Cu. Through its 4 O, each Cu shares edges with 2 Na, 4 Ba and 2 Cu, and corners with 4 Ba.", "The relaxed crystal is itself among the listed phases, one from the Materials Project, and the Materials Project or the COD lists a sample in its space group.", "Without a U, the gap in r²SCAN of a compound with moments on an open d shell can be several times too narrow."]}, "run_times": {"relaxation_and_ground_state": ["r²SCAN single point, 2 runs (24 atoms): 23 s (4×4×4 k-mesh, light settings) and 31 s (32 k-points, spin-polarised) on 4 vCPUs (AMD EPYC).", "r²SCAN single point, 19 runs (spin-polarised): from 10 s (24 atoms, 4×4×4 k-mesh, light settings) to 45 s (48 atoms, 64 k-points) on 16 vCPUs, summing to 7.7 min.", "r²SCAN relaxation (24 atoms, 4×4×4 k-mesh, spin-polarised, 8 steps): 28 s on 16 vCPUs (AMD EPYC).", "r²SCAN single point with band energies, 2 runs (48 atoms, 64 k-points, spin-polarised): 61 s (bands at 22 k-points) and 1.7 min (bands at 56 k-points) on 16 vCPUs (AMD EPYC).", "Together these used 2.9 vCPU-hours."]}}